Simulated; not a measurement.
{"formula": "Ba2MgV2Si4O14", "space_group": "P1", "property": "magnetic ordering temperature, exchange couplings and magnons", "method": {"name": "r²SCAN+U (U = 1 eV on V) fit to collinear orders' energies, with a classical Monte Carlo", "program": "The DFT code and UppASD 6.0.2", "known_error": "On oxides and fluorides with a U it was mostly too low, and came within a quarter of the measured ordering temperature for 7 of 9 in our first test but only 1 of 11 in a second, where it gave 0.1 to 2 times the measured one, and it was far too high for a ferromagnetic iodide."}, "notes": ["These values belong to the calculated collinear order, which may well not be the real one, and another order would have others.", "The couplings are from the energies of collinear orders, with the relaxed crystal held. 18 runs were made, in cells of up to 46 atoms. The k-meshes have 16 to 36 points.", "The model leaves out anisotropy, which can hold a collinear order against a small gain.", "The Curie–Weiss temperature is much rougher than an ordering temperature, and can have the wrong sign where couplings compete.", "A coupling's neighbours are the number of such pairs that an atom of its first site has, on average.", "With the same couplings, quantum spins S would have mean-field and Curie–Weiss temperatures (S + 1)/S times as large as these classical ones.", "With a U the couplings and magnons may still be too strong. Classical spins order too low, which can hide that in the temperature.", "An element's sites are numbered as they come in the structure.", "The remaining notes are on the crystal's structure and ground state.", "In our tests on oxides, the gap in r²SCAN with a U missed measured ones by 0.5 eV on average, and was about as often too wide as too narrow.", "r²SCAN+U can choose the wrong magnetic order, or give one to a crystal that really has none."], "caution": "Some of these results are doubtful; see the notes after them.", "values": {"curie_temperature_K": null, "mean_field_temperature_K": null, "curie_weiss_temperature_K": 172, "model_keeps_the_order": false, "magnon_bandwidth_meV": null, "mean_spins_with_what_they_induce_μB": {"V1": 2.0, "V2": 2.0}, "chief_couplings": [{"pair": "V1–V2", "distance_Å": 3.15, "neighbours": 1, "J_meV": 44.8}, {"pair": "V1–V2", "distance_Å": 5.75, "neighbours": 1, "J_meV": -0.04}, {"pair": "V1–V2", "distance_Å": 6.09, "neighbours": 1, "J_meV": 0.03}, {"pair": "V1–V1", "distance_Å": 5.53, "neighbours": 2, "J_meV": -0.14}, {"pair": "V2–V2", "distance_Å": 5.53, "neighbours": 2, "J_meV": -0.26}]}, "structure": {"cell": {"a": 5.526, "b": 7.327, "c": 8.016, "alpha": 89.24, "beta": 72.29, "gamma": 85.65}, "sites": [["Ba", "1a", 0, 0, 0], ["Ba", "1a", 0.4011, 0.4888, 0.1692], ["Mg", "1a", 0.0386, 0.3877, 0.725], ["V", "1a", 0.2663, 0.7102, 0.6472], ["V", "1a", 0.3293, 0.9954, 0.3421], ["Si", "1a", 0.5916, 0.2108, 0.7772], ["Si", "1a", 0.6669, 0.7712, 0.7586], ["Si", "1a", 0.8156, 0.7163, 0.3417], ["Si", "1a", 0.8219, 0.2767, 0.3688], ["O", "1a", 0.0861, 0.8015, 0.2742], ["O", "1a", 0.108, 0.1866, 0.2718], ["O", "1a", 0.2163, 0.9448, 0.573], ["O", "1a", 0.2591, 0.5089, 0.5241], ["O", "1a", 0.2938, 0.2633, 0.8259], ["O", "1a", 0.3874, 0.7025, 0.8564], ["O", "1a", 0.6125, 0.1809, 0.3063], ["O", "1a", 0.6171, 0.8041, 0.244], ["O", "1a", 0.6488, 0.9889, 0.8009], ["O", "1a", 0.6786, 0.741, 0.5531], ["O", "1a", 0.737, 0.2958, 0.9008], ["O", "1a", 0.7708, 0.2753, 0.582], ["O", "1a", 0.8416, 0.493, 0.3013], ["O", "1a", 0.9028, 0.6683, 0.8062]], "relaxed_in": "r²SCAN+U (U = 1 eV on V)", "starting_structure": "a calculated one from the Alexandria database"}, "ground_state": {"method": "r²SCAN+U", "program": "dft", "energy_above_hull_meV_per_atom": 93, "magnetic_order": "ferromagnetic", "kind_of_order_is_decided_in_this_method": false}, "notes_on_the_results": {"notes": ["They are fitted to E = −Σ J e·e over pairs of unit vectors, so a positive J favours parallel spins. There are 7 couplings, out to 6.6 Å, which take in those of longer bonds. Of the couplings, 2 are too small to tell from none, and taken as none. The fit has no separate term for one bond within that reach, at 6.56 Å, so its coupling is either missing or taken in by others. The fit misses the energies by 0.02 meV per spin, where those energies span 45 meV per spin.", "All of one atom's couplings add up to: V1 +44.5, V2 +44.2 meV.", "Cooled in UppASD, the model ends in a spiral or canted state, 0.43 meV per spin below this order. That gain is 1.9% of the cooled state's energy. In that state the V2–V2 pairs at 5.53 Å that are parallel in this order have a mean cosine of −1.00, and the V1–V1 pairs at 5.53 Å that are parallel in this order have a mean cosine of −1.00.", "In a classical Monte Carlo (UppASD) it is disordered even at a twenty-fifth of the 175 K of mean field, so no ordering temperature or magnons are given. Its couplings of over a twentieth of the strongest join the spins only into small groups.", "The remaining notes are on the crystal's structure and ground state.", "The magnetic order is undecided, since the lowest states are too close to rank with confidence."]}, "run_times": {"this_property": ["r²SCAN+U single point, 18 runs (spin-polarised): from 14 s (23 atoms, 36 k-points) to 39 s (46 atoms, 18 k-points) on 16 vCPUs (AMD EPYC), summing to 9.2 min.", "UppASD, classical Heisenberg Monte Carlo temperature scan with the model's ground state (2 spins and 5 couplings per cell, supercells of some thousands of spins): 14 s on 16 vCPUs (AMD EPYC).", "Together these used 2.5 vCPU-hours."]}}